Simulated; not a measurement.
{"formula": "Cs6AgCl5", "space_group": "C2/m", "property": "orbital make-up of the electronic states", "method": {"name": "r²SCAN+rVV10, with Löwdin's projections of the states", "program": "our DFT code", "known_error": "In our tests on 61 crystals, our DFT code and VASP agreed within 0.05 eV on a centre and 1 point on a share nine times in ten, but another choice of orbitals often changes a share by 10 to 60% of itself, and typically moves a centre by 0.1 eV, or by 0.3 for an early metal's d and 0.7 for a metal's p."}, "notes": ["Our DFT code projects the states on free atoms' orbitals, made orthogonal by Löwdin's method, and our own script averages over energy, so counts and shares are approximate.", "A shell's centre is the mean energy of the middle 80% of its filled states, over all its element's atoms, and its marks are the means around their 10% and 90% points. Its count includes its share of the bonds, so a formally empty shell has one too.", "Energies are from the valence-band top, and states are counted down to −12 eV, or −17 for Cs 5p and Cl 3p. A shell may have gaps between its marks, so its centre is a mean and needn't be a level. Weight in a distant band can pull a mark far out, and the centre too.", "The shares of the highest filled and the lowest empty state are means over any states that are degenerate with them. Those within 0.3 eV can differ, since a flatter band nearby can outweigh that state.", "The empty d shell of Cs isn't projected on, so the other atoms' shares take in part of that weight.", "These states are calculated without spin–orbit coupling, which would split Cs 5p.", "The remaining notes are on the crystal's structure and ground state.", "r²SCAN+rVV10 puts Cu's and Ag's filled d levels too high, so such a compound's gap is typically 1 to 2 eV too narrow, and can close."], "caution": "Some of these results are doubtful; see the notes after them.", "structure": {"cell": {"a": 8.575, "b": 14.856, "c": 8.573, "beta": 109.52}, "sites": [["Cs", "4i", 0.2607, 0, 0.7448], ["Cs", "8j", 0.241, 0.327, 0.7432], ["Ag", "2a", 0, 0, 0], ["Cl", "2d", 0, 0.5, 0.5], ["Cl", "4g", 0, 0.3322, 0], ["Cl", "4h", 0, 0.1621, 0.5]], "relaxed_in": "r²SCAN+rVV10", "starting_structure": "a calculated one from the Alexandria database"}, "values": {"filled_shells": {"Cs 5p": {"electrons_per_atom": 6.0, "centre_eV": -8.44, "lower_mark_eV": -8.6, "upper_mark_eV": -8.3}, "Ag 4d": {"electrons_per_atom": 10.0, "centre_eV": -2.77, "lower_mark_eV": -2.9, "upper_mark_eV": -2.7}, "Cl 3p": {"electrons_per_atom": 5.8, "centre_eV": -2.85, "lower_mark_eV": -3.1, "upper_mark_eV": -2.6}}, "shares_within_0.3_eV_of_the_valence_band_top_percent": {"Cl 3p": 3, "the rest": 97}, "shares_within_0.3_eV_of_the_conduction_band_bottom_percent": {"Cl 3p": 2, "the rest": 98}, "shares_of_the_highest_filled_state_percent": {"Cl 3p": 3, "the rest": 97}, "shares_of_the_lowest_empty_state_percent": {"Cl 3p": 2, "the rest": 98}}, "ground_state": {"method": "r²SCAN+rVV10", "program": "our DFT code", "energy_above_hull_meV_per_atom": 80, "magnetic_order": "none"}, "notes_on_the_results": {"notes": ["The highest energy at which Cs 5p holds most of the states is −8.25 eV, and the next band begins 5.05 eV above that.", "The rest of the states lies in shells that aren't named, such as most elements' outer s, or in no orbital, as between the atoms. At the valence-band top and conduction-band bottom it is so large that the named shells are a poor description. Most metals' empty p shells aren't projected on, so their neighbours' counts and shares take in part of that weight."]}, "run_times": {"this_property": ["Our DFT code, r²SCAN+rVV10 single point with density of states (12 atoms, 48 k-points, 448-point k-mesh for the density of states): 57 s on 16 vCPUs (Intel Xeon)."]}}